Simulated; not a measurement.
{"formula": "Ni3SiP", "space_group": "Pmc2_1", "property": "plasma frequency and Fermi velocity", "method": {"name": "r²SCAN", "program": "The DFT code and BoltzTraP2 26.3.1", "known_error": "In our tests on 28 metals, its plasma frequencies missed the measured ones by 13% in the median and were mostly too high, most of all in the magnets Fe and FeSn, at 1.7 and 2.6 times the measured."}, "notes": ["BoltzTraP2 interpolated the bands from 280 irreducible k-points. The sums over the Fermi surface are at 300 K, without spin–orbit coupling. The plasma frequency is Drude's, unscreened. All electrons are taken to have one mean free path λ, which isn't calculated. Correlations that make electrons heavier are left out."], "structure": {"cell": {"a": 3.673, "b": 6.583, "c": 5.187}, "sites": [["Ni", "2a", 0, 0.0728, 0], ["Ni", "2a", 0, 0.3077, 0.391], ["Ni", "2b", 0.5, 0.2021, 0.6994], ["Si", "2b", 0.5, 0.1399, 0.2584], ["P", "2a", 0, 0.3719, 0.7981]], "relaxed_in": "r²SCAN", "starting_structure": "a calculated one from the Alexandria database"}, "values": {"plasma_frequency_eV": 4.18, "rms_fermi_velocity_1e5_m_per_s": 4.67, "resistivity_times_mean_free_path_1e-16_ohm_m2": 14.4, "lowest_plasma_frequency_eV": 2.9, "highest_plasma_frequency_eV": 5.06, "resistivity_times_mean_free_path_along_best_axis_1e-16_ohm_m2": 10.5, "resistivity_times_mean_free_path_along_worst_axis_1e-16_ohm_m2": 24.1}, "ground_state": {"method": "r²SCAN", "program": "dft", "energy_above_hull_meV_per_atom": 90, "magnetic_order": "none"}, "notes_on_the_results": {"notes": ["The plasma frequency is 5.06 eV along a, 4.28 along c and 2.90 along b, with a root mean square of 4.18. On their own k-mesh, these sums have 0.38 states per eV and atom at the Fermi level.", "The resistivity times λ is 10.5 × 10⁻¹⁶ Ω m² along a, 14.0 along c and 24.1 along b, with a harmonic mean of 14.4."]}, "run_times": {"this_property": ["r²SCAN single point with band energies (10 atoms, 360 k-points, bands at 105 k-points): 40 s on 4 vCPUs (Intel Xeon).", "r²SCAN single point with band energies, 2 runs (10 atoms, 360 k-points): 10 s (bands at 280 k-points) and 14 s (bands at 320 k-points) on 16 vCPUs (AMD EPYC).", "BoltzTraP2, band interpolation and Boltzmann transport, 2 runs (10 atoms, 6 bands): 5 s (105 irreducible k-points) and 6 s (280 irreducible k-points) on 4 vCPUs (AMD EPYC).", "Together these used 9.8 vCPU-minutes."]}}